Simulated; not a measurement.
{"formula": "V2GaC", "space_group": "P6_3/mmc", "property": "Bader charges", "method": {"name": "r²SCAN, with Bader's analysis of the density", "program": "our DFT code", "known_error": "In our tests on over 100 crystals, our DFT code's and VASP's mean charges of an element differed by 0.01 e in the median, and by about 0.3 e at most, in perchlorates, where our DFT code's match a calculation with all the electrons."}, "notes": ["A Bader charge is not an oxidation state: in a salt it's usually smaller, and in an alloy it also counts how the atoms share the space.", "Our own script averages the atoms' charges, and gives any maximum of the density on a bond between two like atoms of a non-metal or metalloid to those atoms.", "Electrons between the atoms, as in an electride, count as an atom's unless the density has a maximum there."], "values": {"mean_charges_e": {"V": 1.22, "Ga": -0.65, "C": -1.79}, "mean_basin_volumes_Å3": {"V": 9.4, "Ga": 17.8, "C": 10.5}}, "structure": {"cell": {"a": 2.917, "c": 12.777}, "sites": [["V", "4f", "1/3", "2/3", 0.586], ["Ga", "2c", "1/3", "2/3", 0.25], ["C", "2a", 0, 0, 0]], "relaxed_in": "r²SCAN", "starting_structure": "a calculated one from the Materials Project"}, "ground_state": {"method": "r²SCAN", "program": "our DFT code", "energy_above_hull_meV_per_atom": 0, "magnetic_order": "none"}, "run_times": {"this_property": ["Our DFT code, r²SCAN single point with Bader charges (8 atoms, 1,156 k-points): 32 s on 4 vCPUs (Intel Xeon)."]}}